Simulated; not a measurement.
{"formula": "TaNb6Ru5", "space_group": "Cmmm", "property": "electric field gradients and quadrupole couplings", "method": {"name": "r²SCAN", "program": "dft", "known_error": "In our tests on 74 crystals, none a known magnet or with a U, 83 quadrupole couplings lay typically 10% from the measured ones, but small ones can be far off, and in four salts with nearly degenerate d orbitals Fe's Mössbauer splittings were mostly 1.6 to 3 times too large."}, "notes": ["The gradients are for atoms at rest. Vzz is the tensor's principal value of largest size. A coupling is the size of eQVzz/h, for the isotope's tabulated quadrupole moment Q (Stone, IAEA, INDC(NDS)-0833, 2021). A site's number counts its element's sites in the structure's order.", "Spin–orbit coupling is left out, which can move the gradients at and beside Ta. In our tests it moved some heavy elements' by next to nothing, and Bi's in Bi₂Se₃ by over half.", "The gradients are those of the magnetic state, whose order, uneven filling of the orbitals or slight distortion can give a site a gradient or an asymmetry that the structure's symmetry forbids. Where it makes a site's atoms differ, the largest is given. An NQR line leaves out the hyperfine field of that order, which would split it."], "caution": "Some of these results are doubtful; see the notes after them.", "structure": {"cell": {"a": 4.477, "b": 13.502, "c": 6.381}, "sites": [["Ta", "2a", 0, 0, 0], ["Nb", "4l", 0, 0.5, 0.2519], ["Nb", "8n", 0, 0.1654, 0.2497], ["Ru", "2d", 0, 0, 0.5], ["Ru", "4i", 0, 0.3292, 0], ["Ru", "4j", 0, 0.3316, 0.5]], "relaxed_in": "r²SCAN", "starting_structure": "a calculated one from the Alexandria database"}, "values": {"sites": {"Ta": {"Vzz_1e21_V_per_m2": -2.83, "asymmetry": 0.72, "isotope": "181Ta", "quadrupole_coupling_size_MHz": 217, "highest_NQR_line_MHz": 43.9}, "Nb1": {"Vzz_1e21_V_per_m2": -1.71, "asymmetry": 0.16, "Vzz_axis": "along a", "isotope": "93Nb", "quadrupole_coupling_size_MHz": 13.3, "highest_NQR_line_MHz": 2.21}, "Nb2": {"Vzz_1e21_V_per_m2": -1.18, "asymmetry": 0.39, "Vzz_axis": "towards a neighbouring Ru", "isotope": "93Nb", "quadrupole_coupling_size_MHz": 9.14, "highest_NQR_line_MHz": 1.5}, "Ru1": {"Vzz_1e21_V_per_m2": -9.02, "asymmetry": 0.11, "isotope": "101Ru", "quadrupole_coupling_size_MHz": 100, "highest_NQR_line_MHz": 30.0}, "Ru2": {"Vzz_1e21_V_per_m2": 4.35, "asymmetry": 0.04, "isotope": "101Ru", "quadrupole_coupling_size_MHz": 48.4, "highest_NQR_line_MHz": 14.5}, "Ru3": {"Vzz_1e21_V_per_m2": 0.66, "asymmetry": 0.53, "isotope": "101Ru", "quadrupole_coupling_size_MHz": 7.37, "highest_NQR_line_MHz": 2.1}}}, "ground_state": {"method": "r²SCAN", "program": "dft", "energy_above_hull_meV_per_atom": 74, "magnetic_order": "ferromagnetic", "kind_of_order_is_decided_in_this_method": false}, "notes_on_the_results": {"notes": ["By Löwdin's projections, Nb1's d orbitals hold 4.19 electrons, and dxy + dx²−y² − (dxz + dyz)/2 − dz² is −0.13, with z along the axis of Vzz; Nb2's d orbitals hold 4.15 electrons, and dxy + dx²−y² − (dxz + dyz)/2 − dz² is +0.02, with z along the axis of Vzz. These counts move charge from anions to cations, so they compare only between sites with like neighbours, and to about 0.03 electron. A positive imbalance makes Vzz more positive, but uneven p orbitals, which aren't counted, often outweigh it.", "At Ta, Ru1, Ru2 and Ru3, a coarser mesh of k-points may change the gradient by up to a quarter, or by 0.04 × 10²¹ V/m² where it is small.", "The remaining notes are on the crystal's structure and ground state.", "The crystal's relaxation began in space group P2/m with 12 atoms in the primitive cell, and ended within 0.03 Å of the higher symmetry of space group Cmmm.", "The magnetic order is undecided, since the lowest states are too close to rank with confidence. DFT often gives a metal weak moments that the real one lacks, so this one's may not be real.", "The moments vanish in a run with spin–orbit coupling, so the magnetic order that is given may exist only without it."]}, "run_times": {"this_property": ["r²SCAN single point with electric field gradients, 2 runs (12 atoms, spin-polarised): 32 s (480 k-points) and 2.1 min (960 k-points) on 16 vCPUs.", "r²SCAN single point (12 atoms, 480 k-points, spin-polarised): 2.0 min on 16 vCPUs (Intel Xeon).", "Together these used 76 vCPU-minutes."]}}